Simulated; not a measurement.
{"formula": "Li2AgP2O7", "space_group": "C2/c", "property": "magnetic ordering temperature, exchange couplings and magnons", "method": {"name": "r²SCAN fit to collinear orders' energies, with a classical Monte Carlo", "program": "The DFT code and UppASD 6.0.2", "known_error": "Our tests had too few crystals with such spins to give its error."}, "notes": ["These values belong to the calculated collinear order, which may well not be the real one, and another order would have others.", "The couplings are from the energies of collinear orders, with the relaxed crystal held. 16 runs were made, in cells of up to 48 atoms. The k-meshes have 30 to 60 points.", "The model leaves out anisotropy, which can hold a collinear order against a small gain.", "The Curie–Weiss temperature is much rougher than an ordering temperature, and can have the wrong sign where couplings compete.", "A coupling's neighbours are the number of such pairs that an atom of its first site has, on average.", "With the same couplings, quantum spins S would have mean-field and Curie–Weiss temperatures (S + 1)/S times as large as these classical ones.", "The remaining notes are on the crystal's structure and ground state.", "r²SCAN can choose the wrong magnetic order, or give one to a crystal that really has none."], "caution": "Some of these results are doubtful; see the notes after them.", "structure": {"cell": {"a": 15.496, "b": 5.063, "c": 8.835, "beta": 115.65}, "sites": [["Li", "8f", 0.1913, 0.1433, 0.0515], ["Ag", "4a", 0, 0, 0], ["P", "8f", 0.1046, 0.3711, 0.3148], ["O", "4e", 0, 0.5087, 0.25], ["O", "8f", 0.1089, 0.1555, 0.4392], ["O", "8f", 0.1105, 0.2527, 0.1596], ["O", "8f", 0.1767, 0.4132, 0.8891]], "relaxed_in": "r²SCAN", "starting_structure": "a guess, made by putting other elements into another crystal's structure, and relaxing or resizing it with learned potentials"}, "values": {"neel_temperature_K": null, "mean_field_temperature_K": null, "curie_weiss_temperature_K": -26, "model_keeps_the_order": false, "magnon_bandwidth_meV": null, "mean_spins_with_what_they_induce_μB": {"Ag": 1.0}, "chief_couplings": [{"pair": "Ag–Ag", "distance_Å": 4.42, "neighbours": 2, "spins": "opposed", "J_meV": -3.3}, {"pair": "Ag–Ag", "distance_Å": 5.06, "neighbours": 2, "spins": "parallel", "J_meV": -0.05}, {"pair": "Ag–Ag", "distance_Å": 6.72, "neighbours": 4, "spins": "opposed", "J_meV": 0.01}, {"pair": "Ag–Ag", "distance_Å": 8.15, "neighbours": 2, "spins": "parallel", "J_meV": -0.02}, {"pair": "Ag–Ag", "distance_Å": 8.84, "neighbours": 2, "spins": "parallel", "J_meV": -0.03}]}, "ground_state": {"method": "r²SCAN", "program": "dft", "energy_above_hull_meV_per_atom": 0, "magnetic_order": "antiferromagnetic"}, "notes_on_the_results": {"notes": ["They are fitted to E = −Σ J e·e over pairs of unit vectors, so a positive J favours parallel spins. There are 7 couplings, out to 8.8 Å, which take in those of longer bonds. Of the couplings, 2 are too small to tell from none, and taken as none. The fit misses the energies by 0.02 meV per spin, where those energies span 6.8 meV per spin. Divalent silver is like divalent copper, for which KCuF₃ came out over four times too warm, and it has hardly been tested here. One of the orders lies 0.18 meV per spin below the calculated order.", "All of one atom's couplings add up to: Ag +6.35 meV. In such a sum each counts as positive where it favours this order. In the model, parallel spins lie 6.6 meV per spin above this order, with the structure held.", "Cooled in UppASD, the model ends in a spiral or canted state, 0.18 meV per spin below this order. That gain is 5.2% of the cooled state's energy. In that state the Ag–Ag pairs at 5.06 Å that are parallel in this order have a mean cosine of −1.00, and the Ag–Ag pairs at 6.72 Å that are opposed in this order have a mean cosine of +1.00.", "In a classical Monte Carlo (UppASD) the cooled state orders at 3.5 K, against 26 K in mean field. Since that state isn't the collinear order that was calculated, neither of its temperatures is given as a value. Its couplings of over a twentieth of the strongest join the spins only into chains. The Monte Carlo's figure then rests on what little holds the order together, and on the shape of the sample that was simulated, so it isn't given as a value. Whether and where the real crystal orders would also depend on quantum fluctuations and on the anisotropy, which is left out.", "The remaining notes are on the crystal's structure and ground state.", "Without a U, the gap in r²SCAN of a compound with moments on an open d shell can be several times too narrow."]}, "run_times": {"this_property": ["r²SCAN single point, 16 runs (spin-polarised): from 13 s (24 atoms, 60 k-points) to 60 s (48 atoms, 36 k-points) on 16 vCPUs (Intel Xeon), summing to 10 min.", "UppASD, classical Heisenberg Monte Carlo temperature scan with the model's ground state (2 spins and 12 couplings per cell, supercells of some thousands of spins): 30 s on 16 vCPUs (AMD EPYC).", "Together these used 2.9 vCPU-hours."]}}